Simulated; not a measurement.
{"series": "Pairs of H in oxygen vacancies in amorphous Ga–Zn oxide (Ga:Zn = 1:2)", "what_changes": "the site, named by the metals about the O that was taken out", "about": "These values are gathered from the members' own records, and the series may have further members that aren't given here. A pair of members is compared in the methods that have both. The methods disagree on it if two put it in opposite orders, each by more than any stated margin, and it's otherwise too close to tell if one is within that margin. Signs are counted likewise. A percentage is null where the mean size is within the margin. Agreement between methods doesn't show that they're right.", "quantities": [{"quantity": "the level (+2/0) from the conduction edge, in eV", "methods_and_checks": ["Plane-wave PAW DFT, in periodic amorphous cells of about 72 metal atoms that a learned potential quenched and r²SCAN relaxed. r²SCAN found the structures, and the hybrids are single points there. DD-PBE0 has 1/ε∞ of exact exchange, and HISS is a double range-separated hybrid. \"HSE06, relaxed\" is no single point, but has each structure converged again in HSE06. At each charge DFT relaxed starting structures about the site, and for a full shell that stayed there a learned potential proposed more. The lowest form at the site was taken, which needn't be the lowest in the cell. Where hops were searched, it then settled, step by step, into any lower minimum that it reaches with its electrons kept, either over less than 0.2 eV or, if that minimum is no hop away, by a way no higher than its lowest hop. Values are for the settled form unless they say otherwise. At charge 0 only forms with both H on metals were searched, and others may lie lower. At +2, which was searched less widely, the pair is H₂, or one H on metal with a hydroxyl near it. A formation energy has the Fermi level at the conduction edge, counts O from ½O₂ and H from ½H₂ at rest, and has Kumagai and Oba's correction for a charge's images. A level (q/q′) is the Fermi level at which those charges tie. Levels are counted from the same method's conduction edge in the perfect cell, with its atoms at rest, so a negative one is in the gap and a positive one in the band. A site that has no such form, as one that traps nothing, has no value. From each method's conduction edge, 29 levels lay on average 0.57 eV higher in r²SCAN than in the RPA with G₀W₀'s edge, and 0.40 higher in HSE06 (19 and 14% of G₀W₀'s gap). DD-PBE0's and HISS's differed from the RPA's by 2 and 5% of it (root mean squares), though their gaps are 17% wider. In a larger sample r²SCAN's offset from the RPA was about 60% greater in Ga₂O₃ than in In-rich films, and HSE06's 35% (from seven and eight levels), so both probably understate a fall in levels with Ga. Shallow forms may ionise in a larger cell, and are commonest in films with little Ga. We found no measured thermodynamic level or formation energy of this defect in an amorphous film, so those and their trends with composition are unchecked. HSE06's gap of amorphous InGaZnO₄ is 21% under measured ones, and DD-PBE0's and HISS's are 8 to 9% over."], "members": [{"member": "cell 1, site 123 (GaZn3)", "r²SCAN": 0.4, "HSE06": 0.2, "DD-PBE0": -0.29, "HISS": -0.1, "HSE06, relaxed": 0.19}, {"member": "cell 2, site 131 (Ga2Zn)", "r²SCAN": -0.22, "HSE06": -0.5, "DD-PBE0": -1.08, "HISS": -1.03, "HSE06, relaxed": -0.52}, {"member": "cell 3, site 113 (GaZn3)", "r²SCAN": 0.55, "HSE06": 0.31, "DD-PBE0": -0.18, "HISS": 0.0, "HSE06, relaxed": 0.3}, {"member": "cell 4, site 104 (Zn4)", "r²SCAN": 0.33, "HSE06": 0.08, "DD-PBE0": -0.4, "HISS": -0.17, "HSE06, relaxed": 0.07}, {"member": "cell 5, site 116 (Ga2Zn)", "r²SCAN": 0.2, "HSE06": -0.07, "DD-PBE0": -0.61, "HISS": -0.48, "HSE06, relaxed": -0.08}, {"member": "cell 6, site 126 (GaZn3)", "r²SCAN": -0.14, "HSE06": -0.41, "DD-PBE0": -0.91, "HISS": -0.77, "HSE06, relaxed": -0.43}, {"member": "cell 7, site 107 (GaZn3)", "r²SCAN": 0.27, "HSE06": 0.04, "DD-PBE0": -0.47, "HISS": -0.33, "HSE06, relaxed": 0.02}], "agreement": {"margin": 0.05, "all methods": {"on_each_member's_sign": {"agree": 2, "disagree": 5}, "on_each_pair's_order": {"agree": 20, "disagree": 0, "too_close_to_tell": 1}}, "HSE06 against r²SCAN": {"on_each_member's_sign": {"agree": 5, "disagree": 1, "too_close_to_tell": 1}, "on_each_pair's_order": {"agree": 20, "disagree": 0, "too_close_to_tell": 1}, "mean_difference": -0.249, "mean_absolute_difference_as_percent_of_the_mean_size": 82.5, "mean_absolute_difference_in_changes_between_members_as_percent_of_their_mean_size": 9.9}, "DD-PBE0 against r²SCAN": {"on_each_member's_sign": {"agree": 2, "disagree": 5}, "on_each_pair's_order": {"agree": 21, "disagree": 0}, "mean_difference": -0.761, "mean_absolute_difference_as_percent_of_the_mean_size": 252.6, "mean_absolute_difference_in_changes_between_members_as_percent_of_their_mean_size": 20.2}, "HISS against r²SCAN": {"on_each_member's_sign": {"agree": 2, "disagree": 4, "too_close_to_tell": 1}, "on_each_pair's_order": {"agree": 21, "disagree": 0}, "mean_difference": -0.61, "mean_absolute_difference_as_percent_of_the_mean_size": 202.4, "mean_absolute_difference_in_changes_between_members_as_percent_of_their_mean_size": 38.9}, "HSE06, relaxed against r²SCAN": {"on_each_member's_sign": {"agree": 5, "disagree": 1, "too_close_to_tell": 1}, "on_each_pair's_order": {"agree": 20, "disagree": 0, "too_close_to_tell": 1}, "mean_difference": -0.263, "mean_absolute_difference_as_percent_of_the_mean_size": 87.2, "mean_absolute_difference_in_changes_between_members_as_percent_of_their_mean_size": 10.8}}}, {"quantity": "the level (+2/0) from the conduction edge once each charge has made the most downhill of its lowest few hops, if any, in eV", "methods_and_checks": ["Plane-wave PAW DFT, in periodic amorphous cells of about 72 metal atoms that a learned potential quenched and r²SCAN relaxed. r²SCAN found the structures, and the hybrids are single points there. DD-PBE0 has 1/ε∞ of exact exchange, and HISS is a double range-separated hybrid. \"HSE06, relaxed\" is no single point, but has each structure converged again in HSE06. At each charge DFT relaxed starting structures about the site, and for a full shell that stayed there a learned potential proposed more. The lowest form at the site was taken, which needn't be the lowest in the cell. Where hops were searched, it then settled, step by step, into any lower minimum that it reaches with its electrons kept, either over less than 0.2 eV or, if that minimum is no hop away, by a way no higher than its lowest hop. Values are for the settled form unless they say otherwise. At charge 0 only forms with both H on metals were searched, and others may lie lower. At +2, which was searched less widely, the pair is H₂, or one H on metal with a hydroxyl near it. A formation energy has the Fermi level at the conduction edge, counts O from ½O₂ and H from ½H₂ at rest, and has Kumagai and Oba's correction for a charge's images. A level (q/q′) is the Fermi level at which those charges tie. Levels are counted from the same method's conduction edge in the perfect cell, with its atoms at rest, so a negative one is in the gap and a positive one in the band. A site that has no such form, as one that traps nothing, has no value. From each method's conduction edge, 29 levels lay on average 0.57 eV higher in r²SCAN than in the RPA with G₀W₀'s edge, and 0.40 higher in HSE06 (19 and 14% of G₀W₀'s gap). DD-PBE0's and HISS's differed from the RPA's by 2 and 5% of it (root mean squares), though their gaps are 17% wider. In a larger sample r²SCAN's offset from the RPA was about 60% greater in Ga₂O₃ than in In-rich films, and HSE06's 35% (from seven and eight levels), so both probably understate a fall in levels with Ga. Shallow forms may ionise in a larger cell, and are commonest in films with little Ga. We found no measured thermodynamic level or formation energy of this defect in an amorphous film, so those and their trends with composition are unchecked. HSE06's gap of amorphous InGaZnO₄ is 21% under measured ones, and DD-PBE0's and HISS's are 8 to 9% over."], "members": [{"member": "cell 1, site 123 (GaZn3)", "r²SCAN": 0.4, "HSE06": 0.2, "DD-PBE0": -0.29, "HISS": -0.1, "HSE06, relaxed": 0.19}, {"member": "cell 2, site 131 (Ga2Zn)", "r²SCAN": -0.22, "HSE06": -0.5, "DD-PBE0": -1.08, "HISS": -1.03, "HSE06, relaxed": -0.52}, {"member": "cell 3, site 113 (GaZn3)", "r²SCAN": 0.46, "HSE06": 0.25, "DD-PBE0": -0.21, "HISS": 0.02, "HSE06, relaxed": 0.24}, {"member": "cell 4, site 104 (Zn4)", "r²SCAN": 0.18, "HSE06": -0.05, "DD-PBE0": -0.52, "HISS": -0.28, "HSE06, relaxed": -0.07}, {"member": "cell 5, site 116 (Ga2Zn)", "r²SCAN": 0.2, "HSE06": -0.07, "DD-PBE0": -0.61, "HISS": -0.48, "HSE06, relaxed": -0.08}, {"member": "cell 6, site 126 (GaZn3)", "r²SCAN": -0.14, "HSE06": -0.41, "DD-PBE0": -0.91, "HISS": -0.77, "HSE06, relaxed": -0.43}, {"member": "cell 7, site 107 (GaZn3)", "r²SCAN": 0.17, "HSE06": -0.07, "DD-PBE0": -0.56, "HISS": -0.37, "HSE06, relaxed": -0.09}], "agreement": {"margin": 0.05, "all methods": {"on_each_member's_sign": {"agree": 2, "disagree": 5}, "on_each_pair's_order": {"agree": 17, "disagree": 0, "too_close_to_tell": 4}}, "HSE06 against r²SCAN": {"on_each_member's_sign": {"agree": 4, "disagree": 2, "too_close_to_tell": 1}, "on_each_pair's_order": {"agree": 17, "disagree": 0, "too_close_to_tell": 4}, "mean_difference": -0.243, "mean_absolute_difference_as_percent_of_the_mean_size": 96.0, "mean_absolute_difference_in_changes_between_members_as_percent_of_their_mean_size": 12.7}, "DD-PBE0 against r²SCAN": {"on_each_member's_sign": {"agree": 2, "disagree": 5}, "on_each_pair's_order": {"agree": 18, "disagree": 0, "too_close_to_tell": 3}, "mean_difference": -0.747, "mean_absolute_difference_as_percent_of_the_mean_size": 295.5, "mean_absolute_difference_in_changes_between_members_as_percent_of_their_mean_size": 27.9}, "HISS against r²SCAN": {"on_each_member's_sign": {"agree": 2, "disagree": 4, "too_close_to_tell": 1}, "on_each_pair's_order": {"agree": 18, "disagree": 0, "too_close_to_tell": 3}, "mean_difference": -0.58, "mean_absolute_difference_as_percent_of_the_mean_size": 229.4, "mean_absolute_difference_in_changes_between_members_as_percent_of_their_mean_size": 53.3}, "HSE06, relaxed against r²SCAN": {"on_each_member's_sign": {"agree": 4, "disagree": 3}, "on_each_pair's_order": {"agree": 17, "disagree": 0, "too_close_to_tell": 4}, "mean_difference": -0.259, "mean_absolute_difference_as_percent_of_the_mean_size": 102.3, "mean_absolute_difference_in_changes_between_members_as_percent_of_their_mean_size": 14.0}}}, {"quantity": "the formation energy at charge +2, in eV", "methods_and_checks": ["Plane-wave PAW DFT, in periodic amorphous cells of about 72 metal atoms that a learned potential quenched and r²SCAN relaxed. r²SCAN found the structures, and the hybrids are single points there. DD-PBE0 has 1/ε∞ of exact exchange, and HISS is a double range-separated hybrid. \"HSE06, relaxed\" is no single point, but has each structure converged again in HSE06. At each charge DFT relaxed starting structures about the site, and for a full shell that stayed there a learned potential proposed more. The lowest form at the site was taken, which needn't be the lowest in the cell. Where hops were searched, it then settled, step by step, into any lower minimum that it reaches with its electrons kept, either over less than 0.2 eV or, if that minimum is no hop away, by a way no higher than its lowest hop. Values are for the settled form unless they say otherwise. At charge 0 only forms with both H on metals were searched, and others may lie lower. At +2, which was searched less widely, the pair is H₂, or one H on metal with a hydroxyl near it. A formation energy has the Fermi level at the conduction edge, counts O from ½O₂ and H from ½H₂ at rest, and has Kumagai and Oba's correction for a charge's images. A level (q/q′) is the Fermi level at which those charges tie. Levels are counted from the same method's conduction edge in the perfect cell, with its atoms at rest, so a negative one is in the gap and a positive one in the band. A site that has no such form, as one that traps nothing, has no value. From each method's conduction edge, 29 levels lay on average 0.57 eV higher in r²SCAN than in the RPA with G₀W₀'s edge, and 0.40 higher in HSE06 (19 and 14% of G₀W₀'s gap). DD-PBE0's and HISS's differed from the RPA's by 2 and 5% of it (root mean squares), though their gaps are 17% wider. In a larger sample r²SCAN's offset from the RPA was about 60% greater in Ga₂O₃ than in In-rich films, and HSE06's 35% (from seven and eight levels), so both probably understate a fall in levels with Ga. Shallow forms may ionise in a larger cell, and are commonest in films with little Ga. We found no measured thermodynamic level or formation energy of this defect in an amorphous film, so those and their trends with composition are unchecked. HSE06's gap of amorphous InGaZnO₄ is 21% under measured ones, and DD-PBE0's and HISS's are 8 to 9% over."], "members": [{"member": "cell 1, site 123 (GaZn3)", "r²SCAN": 2.8, "HSE06": 3.19, "DD-PBE0": 4.2, "HISS": 4.06, "HSE06, relaxed": 3.21}, {"member": "cell 2, site 131 (Ga2Zn)", "r²SCAN": 4.28, "HSE06": 4.75, "DD-PBE0": 5.85, "HISS": 5.85, "HSE06, relaxed": 4.77}, {"member": "cell 3, site 113 (GaZn3)", "r²SCAN": 2.65, "HSE06": 2.97, "DD-PBE0": 3.94, "HISS": 3.66, "HSE06, relaxed": 2.98}, {"member": "cell 4, site 104 (Zn4)", "r²SCAN": 3.0, "HSE06": 3.39, "DD-PBE0": 4.43, "HISS": 4.27, "HSE06, relaxed": 3.41}, {"member": "cell 5, site 116 (Ga2Zn)", "r²SCAN": 3.76, "HSE06": 4.21, "DD-PBE0": 5.32, "HISS": 5.28, "HSE06, relaxed": 4.23}, {"member": "cell 6, site 126 (GaZn3)", "r²SCAN": 3.22, "HSE06": 3.7, "DD-PBE0": 4.72, "HISS": 4.61, "HSE06, relaxed": 3.72}, {"member": "cell 7, site 107 (GaZn3)", "r²SCAN": 3.45, "HSE06": 3.92, "DD-PBE0": 4.98, "HISS": 4.89, "HSE06, relaxed": 3.96}], "agreement": {"margin": 0.05, "all methods": {"on_each_member's_sign": {"agree": 7, "disagree": 0}, "on_each_pair's_order": {"agree": 21, "disagree": 0}}, "HSE06 against r²SCAN": {"on_each_member's_sign": {"agree": 7, "disagree": 0}, "on_each_pair's_order": {"agree": 21, "disagree": 0}, "mean_difference": 0.424, "mean_absolute_difference_as_percent_of_the_mean_size": 12.8, "mean_absolute_difference_in_changes_between_members_as_percent_of_their_mean_size": 9.9}, "DD-PBE0 against r²SCAN": {"on_each_member's_sign": {"agree": 7, "disagree": 0}, "on_each_pair's_order": {"agree": 21, "disagree": 0}, "mean_difference": 1.47, "mean_absolute_difference_as_percent_of_the_mean_size": 44.4, "mean_absolute_difference_in_changes_between_members_as_percent_of_their_mean_size": 17.4}, "HISS against r²SCAN": {"on_each_member's_sign": {"agree": 7, "disagree": 0}, "on_each_pair's_order": {"agree": 21, "disagree": 0}, "mean_difference": 1.35, "mean_absolute_difference_as_percent_of_the_mean_size": 40.8, "mean_absolute_difference_in_changes_between_members_as_percent_of_their_mean_size": 32.6}, "HSE06, relaxed against r²SCAN": {"on_each_member's_sign": {"agree": 7, "disagree": 0}, "on_each_pair's_order": {"agree": 21, "disagree": 0}, "mean_difference": 0.446, "mean_absolute_difference_as_percent_of_the_mean_size": 13.5, "mean_absolute_difference_in_changes_between_members_as_percent_of_their_mean_size": 11.0}}}, {"quantity": "the formation energy at charge 0, in eV", "methods_and_checks": ["Plane-wave PAW DFT, in periodic amorphous cells of about 72 metal atoms that a learned potential quenched and r²SCAN relaxed. r²SCAN found the structures, and the hybrids are single points there. DD-PBE0 has 1/ε∞ of exact exchange, and HISS is a double range-separated hybrid. \"HSE06, relaxed\" is no single point, but has each structure converged again in HSE06. At each charge DFT relaxed starting structures about the site, and for a full shell that stayed there a learned potential proposed more. The lowest form at the site was taken, which needn't be the lowest in the cell. Where hops were searched, it then settled, step by step, into any lower minimum that it reaches with its electrons kept, either over less than 0.2 eV or, if that minimum is no hop away, by a way no higher than its lowest hop. Values are for the settled form unless they say otherwise. At charge 0 only forms with both H on metals were searched, and others may lie lower. At +2, which was searched less widely, the pair is H₂, or one H on metal with a hydroxyl near it. A formation energy has the Fermi level at the conduction edge, counts O from ½O₂ and H from ½H₂ at rest, and has Kumagai and Oba's correction for a charge's images. A level (q/q′) is the Fermi level at which those charges tie. Levels are counted from the same method's conduction edge in the perfect cell, with its atoms at rest, so a negative one is in the gap and a positive one in the band. A site that has no such form, as one that traps nothing, has no value. From each method's conduction edge, 29 levels lay on average 0.57 eV higher in r²SCAN than in the RPA with G₀W₀'s edge, and 0.40 higher in HSE06 (19 and 14% of G₀W₀'s gap). DD-PBE0's and HISS's differed from the RPA's by 2 and 5% of it (root mean squares), though their gaps are 17% wider. In a larger sample r²SCAN's offset from the RPA was about 60% greater in Ga₂O₃ than in In-rich films, and HSE06's 35% (from seven and eight levels), so both probably understate a fall in levels with Ga. Shallow forms may ionise in a larger cell, and are commonest in films with little Ga. We found no measured thermodynamic level or formation energy of this defect in an amorphous film, so those and their trends with composition are unchecked. HSE06's gap of amorphous InGaZnO₄ is 21% under measured ones, and DD-PBE0's and HISS's are 8 to 9% over."], "members": [{"member": "cell 1, site 123 (GaZn3)", "r²SCAN": 3.6, "HSE06": 3.59, "DD-PBE0": 3.63, "HISS": 3.87, "HSE06, relaxed": 3.58}, {"member": "cell 2, site 131 (Ga2Zn)", "r²SCAN": 3.85, "HSE06": 3.74, "DD-PBE0": 3.68, "HISS": 3.79, "HSE06, relaxed": 3.73}, {"member": "cell 3, site 113 (GaZn3)", "r²SCAN": 3.75, "HSE06": 3.59, "DD-PBE0": 3.58, "HISS": 3.66, "HSE06, relaxed": 3.59}, {"member": "cell 4, site 104 (Zn4)", "r²SCAN": 3.65, "HSE06": 3.56, "DD-PBE0": 3.64, "HISS": 3.93, "HSE06, relaxed": 3.56}, {"member": "cell 5, site 116 (Ga2Zn)", "r²SCAN": 4.15, "HSE06": 4.07, "DD-PBE0": 4.1, "HISS": 4.33, "HSE06, relaxed": 4.06}, {"member": "cell 6, site 126 (GaZn3)", "r²SCAN": 2.94, "HSE06": 2.87, "DD-PBE0": 2.91, "HISS": 3.08, "HSE06, relaxed": 2.86}, {"member": "cell 7, site 107 (GaZn3)", "r²SCAN": 3.99, "HSE06": 4.0, "DD-PBE0": 4.04, "HISS": 4.23, "HSE06, relaxed": 4.01}], "agreement": {"margin": 0.05, "all methods": {"on_each_member's_sign": {"agree": 7, "disagree": 0}, "on_each_pair's_order": {"agree": 15, "disagree": 4, "too_close_to_tell": 2}}, "HSE06 against r²SCAN": {"on_each_member's_sign": {"agree": 7, "disagree": 0}, "on_each_pair's_order": {"agree": 18, "disagree": 0, "too_close_to_tell": 3}, "mean_difference": -0.0729, "mean_absolute_difference_as_percent_of_the_mean_size": 2.0, "mean_absolute_difference_in_changes_between_members_as_percent_of_their_mean_size": 15.8}, "DD-PBE0 against r²SCAN": {"on_each_member's_sign": {"agree": 7, "disagree": 0}, "on_each_pair's_order": {"agree": 16, "disagree": 1, "too_close_to_tell": 4}, "mean_difference": -0.05, "mean_absolute_difference_as_percent_of_the_mean_size": 2.0, "mean_absolute_difference_in_changes_between_members_as_percent_of_their_mean_size": 23.9}, "HISS against r²SCAN": {"on_each_member's_sign": {"agree": 7, "disagree": 0}, "on_each_pair's_order": {"agree": 16, "disagree": 4, "too_close_to_tell": 1}, "mean_difference": 0.137, "mean_absolute_difference_as_percent_of_the_mean_size": 4.9, "mean_absolute_difference_in_changes_between_members_as_percent_of_their_mean_size": 40.6}, "HSE06, relaxed against r²SCAN": {"on_each_member's_sign": {"agree": 7, "disagree": 0}, "on_each_pair's_order": {"agree": 17, "disagree": 0, "too_close_to_tell": 4}, "mean_difference": -0.0771, "mean_absolute_difference_as_percent_of_the_mean_size": 2.2, "mean_absolute_difference_in_changes_between_members_as_percent_of_their_mean_size": 16.3}}}, {"quantity": "the energy of filling the same site's vacancy from H₂, from charge 0 to 0, for each H and with electrons at the conduction edge, in eV", "methods_and_checks": ["Plane-wave PAW DFT, in periodic amorphous cells of about 72 metal atoms that a learned potential quenched and r²SCAN relaxed. r²SCAN found the structures, and the hybrids are single points there. DD-PBE0 has 1/ε∞ of exact exchange, and HISS is a double range-separated hybrid. \"HSE06, relaxed\" is no single point, but has each structure converged again in HSE06. At each charge DFT relaxed starting structures about the site, and for a full shell that stayed there a learned potential proposed more. The lowest form at the site was taken, which needn't be the lowest in the cell. Where hops were searched, it then settled, step by step, into any lower minimum that it reaches with its electrons kept, either over less than 0.2 eV or, if that minimum is no hop away, by a way no higher than its lowest hop. Values are for the settled form unless they say otherwise. At charge 0 only forms with both H on metals were searched, and others may lie lower. At +2, which was searched less widely, the pair is H₂, or one H on metal with a hydroxyl near it. A formation energy has the Fermi level at the conduction edge, counts O from ½O₂ and H from ½H₂ at rest, and has Kumagai and Oba's correction for a charge's images. A level (q/q′) is the Fermi level at which those charges tie. Levels are counted from the same method's conduction edge in the perfect cell, with its atoms at rest, so a negative one is in the gap and a positive one in the band. A site that has no such form, as one that traps nothing, has no value. From each method's conduction edge, 29 levels lay on average 0.57 eV higher in r²SCAN than in the RPA with G₀W₀'s edge, and 0.40 higher in HSE06 (19 and 14% of G₀W₀'s gap). DD-PBE0's and HISS's differed from the RPA's by 2 and 5% of it (root mean squares), though their gaps are 17% wider. In a larger sample r²SCAN's offset from the RPA was about 60% greater in Ga₂O₃ than in In-rich films, and HSE06's 35% (from seven and eight levels), so both probably understate a fall in levels with Ga. Shallow forms may ionise in a larger cell, and are commonest in films with little Ga. We found no measured thermodynamic level or formation energy of this defect in an amorphous film, so those and their trends with composition are unchecked. HSE06's gap of amorphous InGaZnO₄ is 21% under measured ones, and DD-PBE0's and HISS's are 8 to 9% over."], "members": [{"member": "cell 1, site 123 (GaZn3)", "r²SCAN": -0.07, "HSE06": 0.0, "DD-PBE0": -0.02, "HISS": -0.05, "HSE06, relaxed": 0.0}, {"member": "cell 2, site 131 (Ga2Zn)", "r²SCAN": -0.08, "HSE06": -0.06, "DD-PBE0": -0.14, "HISS": -0.25, "HSE06, relaxed": -0.06}, {"member": "cell 3, site 113 (GaZn3)", "r²SCAN": 0.32, "HSE06": 0.33, "DD-PBE0": 0.29, "HISS": 0.26, "HSE06, relaxed": 0.33}, {"member": "cell 4, site 104 (Zn4)", "r²SCAN": 0.15, "HSE06": 0.17, "DD-PBE0": 0.16, "HISS": 0.16, "HSE06, relaxed": 0.18}, {"member": "cell 5, site 116 (Ga2Zn)", "r²SCAN": -0.04, "HSE06": -0.02, "DD-PBE0": -0.06, "HISS": -0.1, "HSE06, relaxed": -0.02}, {"member": "cell 6, site 126 (GaZn3)", "r²SCAN": -0.44, "HSE06": -0.39, "DD-PBE0": -0.43, "HISS": -0.5, "HSE06, relaxed": -0.39}], "agreement": {"margin": 0.05, "all methods": {"on_each_member's_sign": {"agree": 4, "disagree": 0, "too_close_to_tell": 2}, "on_each_pair's_order": {"agree": 12, "disagree": 0, "too_close_to_tell": 3}}, "HSE06 against r²SCAN": {"on_each_member's_sign": {"agree": 4, "disagree": 0, "too_close_to_tell": 2}, "on_each_pair's_order": {"agree": 12, "disagree": 0, "too_close_to_tell": 3}, "mean_difference": 0.0317, "mean_absolute_difference_as_percent_of_the_mean_size": 17.3, "mean_absolute_difference_in_changes_between_members_as_percent_of_their_mean_size": 8.6}, "DD-PBE0 against r²SCAN": {"on_each_member's_sign": {"agree": 4, "disagree": 0, "too_close_to_tell": 2}, "on_each_pair's_order": {"agree": 12, "disagree": 0, "too_close_to_tell": 3}, "mean_difference": -0.00667, "mean_absolute_difference_as_percent_of_the_mean_size": 16.4, "mean_absolute_difference_in_changes_between_members_as_percent_of_their_mean_size": 15.5}, "HISS against r²SCAN": {"on_each_member's_sign": {"agree": 4, "disagree": 0, "too_close_to_tell": 2}, "on_each_pair's_order": {"agree": 12, "disagree": 0, "too_close_to_tell": 3}, "mean_difference": -0.0533, "mean_absolute_difference_as_percent_of_the_mean_size": 34.5, "mean_absolute_difference_in_changes_between_members_as_percent_of_their_mean_size": 25.7}, "HSE06, relaxed against r²SCAN": {"on_each_member's_sign": {"agree": 4, "disagree": 0, "too_close_to_tell": 2}, "on_each_pair's_order": {"agree": 12, "disagree": 0, "too_close_to_tell": 3}, "mean_difference": 0.0333, "mean_absolute_difference_as_percent_of_the_mean_size": 18.2, "mean_absolute_difference_in_changes_between_members_as_percent_of_their_mean_size": 8.8}}}, {"quantity": "the energy of filling the same site's vacancy from H₂, from charge +2 to 0, for each H and with electrons at the conduction edge, in eV", "methods_and_checks": ["Plane-wave PAW DFT, in periodic amorphous cells of about 72 metal atoms that a learned potential quenched and r²SCAN relaxed. r²SCAN found the structures, and the hybrids are single points there. DD-PBE0 has 1/ε∞ of exact exchange, and HISS is a double range-separated hybrid. \"HSE06, relaxed\" is no single point, but has each structure converged again in HSE06. At each charge DFT relaxed starting structures about the site, and for a full shell that stayed there a learned potential proposed more. The lowest form at the site was taken, which needn't be the lowest in the cell. Where hops were searched, it then settled, step by step, into any lower minimum that it reaches with its electrons kept, either over less than 0.2 eV or, if that minimum is no hop away, by a way no higher than its lowest hop. Values are for the settled form unless they say otherwise. At charge 0 only forms with both H on metals were searched, and others may lie lower. At +2, which was searched less widely, the pair is H₂, or one H on metal with a hydroxyl near it. A formation energy has the Fermi level at the conduction edge, counts O from ½O₂ and H from ½H₂ at rest, and has Kumagai and Oba's correction for a charge's images. A level (q/q′) is the Fermi level at which those charges tie. Levels are counted from the same method's conduction edge in the perfect cell, with its atoms at rest, so a negative one is in the gap and a positive one in the band. A site that has no such form, as one that traps nothing, has no value. From each method's conduction edge, 29 levels lay on average 0.57 eV higher in r²SCAN than in the RPA with G₀W₀'s edge, and 0.40 higher in HSE06 (19 and 14% of G₀W₀'s gap). DD-PBE0's and HISS's differed from the RPA's by 2 and 5% of it (root mean squares), though their gaps are 17% wider. In a larger sample r²SCAN's offset from the RPA was about 60% greater in Ga₂O₃ than in In-rich films, and HSE06's 35% (from seven and eight levels), so both probably understate a fall in levels with Ga. Shallow forms may ionise in a larger cell, and are commonest in films with little Ga. We found no measured thermodynamic level or formation energy of this defect in an amorphous film, so those and their trends with composition are unchecked. HSE06's gap of amorphous InGaZnO₄ is 21% under measured ones, and DD-PBE0's and HISS's are 8 to 9% over."], "members": [{"member": "cell 1, site 123 (GaZn3)", "r²SCAN": 0.04, "HSE06": -0.16, "DD-PBE0": -0.66, "HISS": -0.5, "HSE06, relaxed": -0.17}, {"member": "cell 2, site 131 (Ga2Zn)", "r²SCAN": -0.59, "HSE06": -0.85, "DD-PBE0": -1.44, "HISS": -1.42, "HSE06, relaxed": -0.86}, {"member": "cell 3, site 113 (GaZn3)", "r²SCAN": 0.18, "HSE06": -0.03, "DD-PBE0": -0.58, "HISS": -0.46, "HSE06, relaxed": -0.05}, {"member": "cell 4, site 104 (Zn4)", "r²SCAN": 0.04, "HSE06": -0.22, "DD-PBE0": -0.71, "HISS": -0.49, "HSE06, relaxed": -0.23}, {"member": "cell 5, site 116 (Ga2Zn)", "r²SCAN": -0.29, "HSE06": -0.55, "DD-PBE0": -1.11, "HISS": -0.97, "HSE06, relaxed": -0.57}, {"member": "cell 6, site 126 (GaZn3)", "r²SCAN": -0.44, "HSE06": -0.7, "DD-PBE0": -1.26, "HISS": -1.21, "HSE06, relaxed": -0.71}], "agreement": {"margin": 0.05, "all methods": {"on_each_member's_sign": {"agree": 3, "disagree": 1, "too_close_to_tell": 2}, "on_each_pair's_order": {"agree": 12, "disagree": 0, "too_close_to_tell": 3}}, "HSE06 against r²SCAN": {"on_each_member's_sign": {"agree": 3, "disagree": 0, "too_close_to_tell": 3}, "on_each_pair's_order": {"agree": 14, "disagree": 0, "too_close_to_tell": 1}, "mean_difference": -0.242, "mean_absolute_difference_as_percent_of_the_mean_size": 91.8, "mean_absolute_difference_in_changes_between_members_as_percent_of_their_mean_size": 8.0}, "DD-PBE0 against r²SCAN": {"on_each_member's_sign": {"agree": 3, "disagree": 1, "too_close_to_tell": 2}, "on_each_pair's_order": {"agree": 14, "disagree": 0, "too_close_to_tell": 1}, "mean_difference": -0.783, "mean_absolute_difference_as_percent_of_the_mean_size": 297.5, "mean_absolute_difference_in_changes_between_members_as_percent_of_their_mean_size": 18.1}, "HISS against r²SCAN": {"on_each_member's_sign": {"agree": 3, "disagree": 1, "too_close_to_tell": 2}, "on_each_pair's_order": {"agree": 12, "disagree": 0, "too_close_to_tell": 3}, "mean_difference": -0.665, "mean_absolute_difference_as_percent_of_the_mean_size": 252.5, "mean_absolute_difference_in_changes_between_members_as_percent_of_their_mean_size": 39.7}, "HSE06, relaxed against r²SCAN": {"on_each_member's_sign": {"agree": 3, "disagree": 0, "too_close_to_tell": 3}, "on_each_pair's_order": {"agree": 14, "disagree": 0, "too_close_to_tell": 1}, "mean_difference": -0.255, "mean_absolute_difference_as_percent_of_the_mean_size": 96.8, "mean_absolute_difference_in_changes_between_members_as_percent_of_their_mean_size": 8.4}}}, {"quantity": "the barrier of the lowest hop found at charge 0 (H moves among the metals), in eV", "methods_and_checks": ["Plane-wave PAW DFT, in periodic amorphous cells of about 72 metal atoms that a learned potential quenched and r²SCAN relaxed. r²SCAN found the structures, and the hybrids are single points there. DD-PBE0 has 1/ε∞ of exact exchange, and HISS is a double range-separated hybrid. \"HSE06, relaxed\" is no single point, but has each structure converged again in HSE06. At each charge DFT relaxed starting structures about the site, and for a full shell that stayed there a learned potential proposed more. The lowest form at the site was taken, which needn't be the lowest in the cell. Where hops were searched, it then settled, step by step, into any lower minimum that it reaches with its electrons kept, either over less than 0.2 eV or, if that minimum is no hop away, by a way no higher than its lowest hop. Values are for the settled form unless they say otherwise. At charge 0 only forms with both H on metals were searched, and others may lie lower. At +2, which was searched less widely, the pair is H₂, or one H on metal with a hydroxyl near it. A hop moves an O or H by over 1.5 Å to another site, or changes what an H is bonded to. It keeps any trapped electrons at every minimum and saddle on its way, and in r²SCAN has a barrier back of at least 0.15 eV. Its barrier is r²SCAN's highest saddle over the start, with no zero-point energy or correction for images. Where it has several, those within 0.1 eV of that one were tested too, and some lower ones, as where its prefactor is large. Its rate adds the waiting time over any of them that lengthens the wait by a quarter or more in some method. An untested one may still be the slowest. A rate is along that one way, and counts no time in any minimum but the start. A hop's end may fall further. A single hop may be undone, so these aren't the activation energies of diffusion. A hop is a site's lowest of its sort in r²SCAN, even where the defect would sooner ionise. A site has no value where none of that sort was converged, and may have none where its search suggests a lower one, so those that have one needn't be typical. Nor has it one in a method in which the hop is shallow, with a filled level at its start or a counted saddle over the conduction edge or within 0.3 eV of it. Against the RPA at the same structures, 36 barriers of defects with H were on average 12% lower in r²SCAN, and 7 to 8% in HSE06 and DD-PBE0, while HISS's scattered by 12%. For 24 of bare vacancies, the root mean square difference was 5% in HSE06 and DD-PBE0, 10% in r²SCAN and 14% in HISS. Converged again in cells eight times as large, in r²SCAN at the lower cutoff, 61 barriers moved by 0.10 eV (root mean square; 12% of their mean), and most where the defect rearranges the film widely. Nine more had saddles whose filled level lay over r²SCAN's conduction edge or within 0.3 eV of it, and at least four of those ionised. Even with their electrons kept at the defect, the nine fell by 25% on average (17% in HSE06 at those structures), and two by over 75%. We found no measured barrier or rate that is known to be this defect's, so these values are unchecked. Models of films' anneals and transistors' drift that were built on like calculations have missed their tests against measurements."], "members": [{"member": "cell 1, site 123 (GaZn3)", "r²SCAN": 0.72, "HSE06": 0.7, "DD-PBE0": 0.71, "HISS": 0.7, "HSE06, relaxed": 0.71}, {"member": "cell 2, site 131 (Ga2Zn)", "r²SCAN": 0.92, "HSE06": 1.0, "DD-PBE0": 1.13, "HISS": 1.38, "HSE06, relaxed": 1.0}, {"member": "cell 3, site 113 (GaZn3)", "r²SCAN": 0.45, "HSE06": 0.5, "DD-PBE0": 0.5, "HISS": 0.5, "HSE06, relaxed": 0.5}, {"member": "cell 4, site 104 (Zn4)", "r²SCAN": 0.23, "HSE06": 0.22, "DD-PBE0": 0.2, "HISS": 0.13, "HSE06, relaxed": 0.22}, {"member": "cell 6, site 126 (GaZn3)", "r²SCAN": 0.68, "HSE06": 0.81, "DD-PBE0": 0.89, "HISS": 1.07, "HSE06, relaxed": 0.81}, {"member": "cell 7, site 107 (GaZn3)", "r²SCAN": 0.55, "HSE06": 0.56, "DD-PBE0": 0.53, "HISS": 0.47, "HSE06, relaxed": 0.56}], "agreement": {"margin": 0.05, "all methods": {"on_each_member's_sign": {"agree": 6, "disagree": 0}, "on_each_pair's_order": {"agree": 13, "disagree": 0, "too_close_to_tell": 2}}, "HSE06 against r²SCAN": {"on_each_member's_sign": {"agree": 6, "disagree": 0}, "on_each_pair's_order": {"agree": 14, "disagree": 0, "too_close_to_tell": 1}, "mean_difference": 0.04, "mean_absolute_difference_as_percent_of_the_mean_size": 8.5, "mean_absolute_difference_in_changes_between_members_as_percent_of_their_mean_size": 24.1}, "DD-PBE0 against r²SCAN": {"on_each_member's_sign": {"agree": 6, "disagree": 0}, "on_each_pair's_order": {"agree": 13, "disagree": 0, "too_close_to_tell": 2}, "mean_difference": 0.0683, "mean_absolute_difference_as_percent_of_the_mean_size": 14.9, "mean_absolute_difference_in_changes_between_members_as_percent_of_their_mean_size": 44.4}, "HISS against r²SCAN": {"on_each_member's_sign": {"agree": 6, "disagree": 0}, "on_each_pair's_order": {"agree": 13, "disagree": 0, "too_close_to_tell": 2}, "mean_difference": 0.117, "mean_absolute_difference_as_percent_of_the_mean_size": 31.0, "mean_absolute_difference_in_changes_between_members_as_percent_of_their_mean_size": 97.5}, "HSE06, relaxed against r²SCAN": {"on_each_member's_sign": {"agree": 6, "disagree": 0}, "on_each_pair's_order": {"agree": 14, "disagree": 0, "too_close_to_tell": 1}, "mean_difference": 0.0417, "mean_absolute_difference_as_percent_of_the_mean_size": 8.2, "mean_absolute_difference_in_changes_between_members_as_percent_of_their_mean_size": 23.0}}}, {"quantity": "the barrier of the lowest hop found at charge 0 (from two H on metals to one H on metal and a hydroxyl), in eV", "methods_and_checks": ["Plane-wave PAW DFT, in periodic amorphous cells of about 72 metal atoms that a learned potential quenched and r²SCAN relaxed. r²SCAN found the structures, and the hybrids are single points there. DD-PBE0 has 1/ε∞ of exact exchange, and HISS is a double range-separated hybrid. \"HSE06, relaxed\" is no single point, but has each structure converged again in HSE06. At each charge DFT relaxed starting structures about the site, and for a full shell that stayed there a learned potential proposed more. The lowest form at the site was taken, which needn't be the lowest in the cell. Where hops were searched, it then settled, step by step, into any lower minimum that it reaches with its electrons kept, either over less than 0.2 eV or, if that minimum is no hop away, by a way no higher than its lowest hop. Values are for the settled form unless they say otherwise. At charge 0 only forms with both H on metals were searched, and others may lie lower. At +2, which was searched less widely, the pair is H₂, or one H on metal with a hydroxyl near it. A hop moves an O or H by over 1.5 Å to another site, or changes what an H is bonded to. It keeps any trapped electrons at every minimum and saddle on its way, and in r²SCAN has a barrier back of at least 0.15 eV. Its barrier is r²SCAN's highest saddle over the start, with no zero-point energy or correction for images. Where it has several, those within 0.1 eV of that one were tested too, and some lower ones, as where its prefactor is large. Its rate adds the waiting time over any of them that lengthens the wait by a quarter or more in some method. An untested one may still be the slowest. A rate is along that one way, and counts no time in any minimum but the start. A hop's end may fall further. A single hop may be undone, so these aren't the activation energies of diffusion. A hop is a site's lowest of its sort in r²SCAN, even where the defect would sooner ionise. A site has no value where none of that sort was converged, and may have none where its search suggests a lower one, so those that have one needn't be typical. Nor has it one in a method in which the hop is shallow, with a filled level at its start or a counted saddle over the conduction edge or within 0.3 eV of it. Against the RPA at the same structures, 36 barriers of defects with H were on average 12% lower in r²SCAN, and 7 to 8% in HSE06 and DD-PBE0, while HISS's scattered by 12%. For 24 of bare vacancies, the root mean square difference was 5% in HSE06 and DD-PBE0, 10% in r²SCAN and 14% in HISS. Converged again in cells eight times as large, in r²SCAN at the lower cutoff, 61 barriers moved by 0.10 eV (root mean square; 12% of their mean), and most where the defect rearranges the film widely. Nine more had saddles whose filled level lay over r²SCAN's conduction edge or within 0.3 eV of it, and at least four of those ionised. Even with their electrons kept at the defect, the nine fell by 25% on average (17% in HSE06 at those structures), and two by over 75%. We found no measured barrier or rate that is known to be this defect's, so these values are unchecked. Models of films' anneals and transistors' drift that were built on like calculations have missed their tests against measurements."], "members": [{"member": "cell 1, site 123 (GaZn3)", "r²SCAN": 1.33, "HSE06": 1.34, "DD-PBE0": 1.39, "HISS": 1.49, "HSE06, relaxed": 1.34}, {"member": "cell 2, site 131 (Ga2Zn)", "r²SCAN": 1.76, "HSE06": 1.84, "DD-PBE0": 1.91, "HISS": 2.07, "HSE06, relaxed": 1.84}, {"member": "cell 3, site 113 (GaZn3)", "r²SCAN": 1.34, "HSE06": 1.51, "DD-PBE0": 1.62, "HISS": 1.82, "HSE06, relaxed": 1.5}, {"member": "cell 4, site 104 (Zn4)", "r²SCAN": 2.05, "HSE06": 2.17, "DD-PBE0": 2.19, "HISS": 2.23, "HSE06, relaxed": 2.13}, {"member": "cell 5, site 116 (Ga2Zn)", "r²SCAN": 1.2, "HSE06": 1.26, "DD-PBE0": 1.34, "HISS": 1.48, "HSE06, relaxed": 1.26}, {"member": "cell 6, site 126 (GaZn3)", "r²SCAN": 1.13, "HSE06": 1.2, "DD-PBE0": 1.3, "HISS": 1.5, "HSE06, relaxed": 1.2}, {"member": "cell 7, site 107 (GaZn3)", "r²SCAN": 1.32, "HSE06": 1.37, "DD-PBE0": 1.45, "HISS": 1.66, "HSE06, relaxed": 1.36}], "agreement": {"margin": 0.05, "all methods": {"on_each_member's_sign": {"agree": 7, "disagree": 0}, "on_each_pair's_order": {"agree": 15, "disagree": 0, "too_close_to_tell": 6}}, "HSE06 against r²SCAN": {"on_each_member's_sign": {"agree": 7, "disagree": 0}, "on_each_pair's_order": {"agree": 18, "disagree": 0, "too_close_to_tell": 3}, "mean_difference": 0.08, "mean_absolute_difference_as_percent_of_the_mean_size": 5.5, "mean_absolute_difference_in_changes_between_members_as_percent_of_their_mean_size": 16.4}, "DD-PBE0 against r²SCAN": {"on_each_member's_sign": {"agree": 7, "disagree": 0}, "on_each_pair's_order": {"agree": 16, "disagree": 0, "too_close_to_tell": 5}, "mean_difference": 0.153, "mean_absolute_difference_as_percent_of_the_mean_size": 10.6, "mean_absolute_difference_in_changes_between_members_as_percent_of_their_mean_size": 19.2}, "HISS against r²SCAN": {"on_each_member's_sign": {"agree": 7, "disagree": 0}, "on_each_pair's_order": {"agree": 15, "disagree": 0, "too_close_to_tell": 6}, "mean_difference": 0.303, "mean_absolute_difference_as_percent_of_the_mean_size": 20.9, "mean_absolute_difference_in_changes_between_members_as_percent_of_their_mean_size": 35.9}, "HSE06, relaxed against r²SCAN": {"on_each_member's_sign": {"agree": 7, "disagree": 0}, "on_each_pair's_order": {"agree": 18, "disagree": 0, "too_close_to_tell": 3}, "mean_difference": 0.0714, "mean_absolute_difference_as_percent_of_the_mean_size": 4.9, "mean_absolute_difference_in_changes_between_members_as_percent_of_their_mean_size": 14.1}}}, {"quantity": "the barrier of the lowest hop found at charge 0 (from two H on metals to H₂), in eV", "methods_and_checks": ["Plane-wave PAW DFT, in periodic amorphous cells of about 72 metal atoms that a learned potential quenched and r²SCAN relaxed. r²SCAN found the structures, and the hybrids are single points there. DD-PBE0 has 1/ε∞ of exact exchange, and HISS is a double range-separated hybrid. \"HSE06, relaxed\" is no single point, but has each structure converged again in HSE06. At each charge DFT relaxed starting structures about the site, and for a full shell that stayed there a learned potential proposed more. The lowest form at the site was taken, which needn't be the lowest in the cell. Where hops were searched, it then settled, step by step, into any lower minimum that it reaches with its electrons kept, either over less than 0.2 eV or, if that minimum is no hop away, by a way no higher than its lowest hop. Values are for the settled form unless they say otherwise. At charge 0 only forms with both H on metals were searched, and others may lie lower. At +2, which was searched less widely, the pair is H₂, or one H on metal with a hydroxyl near it. A hop moves an O or H by over 1.5 Å to another site, or changes what an H is bonded to. It keeps any trapped electrons at every minimum and saddle on its way, and in r²SCAN has a barrier back of at least 0.15 eV. Its barrier is r²SCAN's highest saddle over the start, with no zero-point energy or correction for images. Where it has several, those within 0.1 eV of that one were tested too, and some lower ones, as where its prefactor is large. Its rate adds the waiting time over any of them that lengthens the wait by a quarter or more in some method. An untested one may still be the slowest. A rate is along that one way, and counts no time in any minimum but the start. A hop's end may fall further. A single hop may be undone, so these aren't the activation energies of diffusion. A hop is a site's lowest of its sort in r²SCAN, even where the defect would sooner ionise. A site has no value where none of that sort was converged, and may have none where its search suggests a lower one, so those that have one needn't be typical. Nor has it one in a method in which the hop is shallow, with a filled level at its start or a counted saddle over the conduction edge or within 0.3 eV of it. Against the RPA at the same structures, 36 barriers of defects with H were on average 12% lower in r²SCAN, and 7 to 8% in HSE06 and DD-PBE0, while HISS's scattered by 12%. For 24 of bare vacancies, the root mean square difference was 5% in HSE06 and DD-PBE0, 10% in r²SCAN and 14% in HISS. Converged again in cells eight times as large, in r²SCAN at the lower cutoff, 61 barriers moved by 0.10 eV (root mean square; 12% of their mean), and most where the defect rearranges the film widely. Nine more had saddles whose filled level lay over r²SCAN's conduction edge or within 0.3 eV of it, and at least four of those ionised. Even with their electrons kept at the defect, the nine fell by 25% on average (17% in HSE06 at those structures), and two by over 75%. We found no measured barrier or rate that is known to be this defect's, so these values are unchecked. Models of films' anneals and transistors' drift that were built on like calculations have missed their tests against measurements."], "members": [{"member": "cell 1, site 123 (GaZn3)", "r²SCAN": 1.88, "HSE06": 2.02, "DD-PBE0": 2.12, "HISS": 2.23, "HSE06, relaxed": 2.02}, {"member": "cell 2, site 131 (Ga2Zn)", "r²SCAN": 1.83, "HSE06": 2.02, "DD-PBE0": 2.22, "HISS": 2.51, "HSE06, relaxed": 2.03}, {"member": "cell 3, site 113 (GaZn3)", "r²SCAN": 0.81, "HSE06": 0.96, "DD-PBE0": 1.04, "HISS": 1.13, "HSE06, relaxed": 0.96}, {"member": "cell 4, site 104 (Zn4)", "r²SCAN": 1.35, "HSE06": 1.49, "DD-PBE0": 1.54, "HISS": 1.56, "HSE06, relaxed": 1.49}, {"member": "cell 5, site 116 (Ga2Zn)", "r²SCAN": 1.47, "HSE06": 1.54, "DD-PBE0": 1.63, "HISS": 1.74, "HSE06, relaxed": 1.54}, {"member": "cell 6, site 126 (GaZn3)", "r²SCAN": 1.38, "HSE06": 1.54, "DD-PBE0": 1.62, "HISS": 1.73, "HSE06, relaxed": 1.54}, {"member": "cell 7, site 107 (GaZn3)", "r²SCAN": 1.11, "HSE06": 1.15, "DD-PBE0": 1.22, "HISS": 1.36, "HSE06, relaxed": 1.16}], "agreement": {"margin": 0.05, "all methods": {"on_each_member's_sign": {"agree": 7, "disagree": 0}, "on_each_pair's_order": {"agree": 17, "disagree": 0, "too_close_to_tell": 4}}, "HSE06 against r²SCAN": {"on_each_member's_sign": {"agree": 7, "disagree": 0}, "on_each_pair's_order": {"agree": 17, "disagree": 0, "too_close_to_tell": 4}, "mean_difference": 0.127, "mean_absolute_difference_as_percent_of_the_mean_size": 9.1, "mean_absolute_difference_in_changes_between_members_as_percent_of_their_mean_size": 13.4}, "DD-PBE0 against r²SCAN": {"on_each_member's_sign": {"agree": 7, "disagree": 0}, "on_each_pair's_order": {"agree": 18, "disagree": 0, "too_close_to_tell": 3}, "mean_difference": 0.223, "mean_absolute_difference_as_percent_of_the_mean_size": 15.9, "mean_absolute_difference_in_changes_between_members_as_percent_of_their_mean_size": 22.0}, "HISS against r²SCAN": {"on_each_member's_sign": {"agree": 7, "disagree": 0}, "on_each_pair's_order": {"agree": 18, "disagree": 0, "too_close_to_tell": 3}, "mean_difference": 0.347, "mean_absolute_difference_as_percent_of_the_mean_size": 24.7, "mean_absolute_difference_in_changes_between_members_as_percent_of_their_mean_size": 35.4}, "HSE06, relaxed against r²SCAN": {"on_each_member's_sign": {"agree": 7, "disagree": 0}, "on_each_pair's_order": {"agree": 17, "disagree": 0, "too_close_to_tell": 4}, "mean_difference": 0.13, "mean_absolute_difference_as_percent_of_the_mean_size": 9.3, "mean_absolute_difference_in_changes_between_members_as_percent_of_their_mean_size": 13.4}}}]}